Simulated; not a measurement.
{"formula": "LaInO3", "space_group": "Pnma", "property": "an insulator's band gap by Slater's half-occupation idea, a semilocal stand-in for GW", "method": {"name": "the DFT-1/2 method, starting from the crystal as relaxed in r²SCAN", "program": "VASP 6.6.1; Quantum ESPRESSO 7.5 for the free atoms' tabulated potentials", "run_in": "PBEsol-1/2", "in_general": "Ferreira, Marques and Teles's method (2008) adds to PBEsol the change in an atom's potential on losing half an electron, cut off to give the widest gap. It is self-consistent, without spin–orbit coupling. Quantum ESPRESSO's atomic code gives that change in the potential, and VASP the levels. Our own scripts trim the change, add it to the PAW data, choose the shells and radii, and find the band edges.", "caveats": ["Its base functional and its rule for d shells were kept here partly because the alternatives overshot measured gaps further, and this crystal may have been among those compared."]}, "caution": "Some of these results are doubtful; see the notes after them.", "structure": {"cell": {"a": 5.95, "b": 8.251, "c": 5.735}, "sites": [["La", "4c", 0.0533, 0.25, 0.4845], ["In", "4a", 0, 0, 0], ["O", "4c", 0.4552, 0.25, 0.6129], ["O", "8d", 0.1983, 0.5597, 0.696]], "relaxed_in": "r²SCAN", "starting_structure": "a measured one from the Crystallography Open Database"}, "values": {"band_gap_in_PBEsol-1/2_in_eV": 4.58, "excess_of_the_least_direct_gap_over_the_band_gap_in_PBEsol-1/2_in_eV": 0}, "notes_on_the_results": {"notes": ["Band gap in PBEsol-1/2, by VASP, on the structure that r²SCAN gave: 4.58 eV, direct, at Γ.", "In plain PBEsol, the valence top's projection on the atoms' orbitals is 84% O p and 16% In d. Half an electron was taken from O 2p.", "The radius was scanned on a coarser k-mesh, where plain PBEsol gives a gap of 2.82 eV. With O 2p's potential cut off at 1.24, 1.45 and 1.70 Å, the gap is 4.42, 4.58 and 4.28 eV, so 1.42 Å was taken, at the peak of a curve through those.", "With the correction, In 4d holds 18% of the top on that mesh, short of the quarter from which a shell is corrected. Correcting it too would give 4.94 eV there, in place of 4.58. That threshold is only a convention, and a like crystal may fall on its other side.", "With the correction, the projection is 81% O p and 18% In d at the valence top, and 61% In s, 20% O s and 13% O p at the conduction bottom.", "Band gap in r²SCAN itself, by our DFT code in the ground state: 3.50 eV, direct, at Γ."]}, "run_times": {"this_calculation": ["VASP, PBEsol-1/2 ground state and band-edge search, with the coarser runs that choose the correction (20 atoms, 36 k-points): 22 min on 16 vCPUs (AMD EPYC)."]}}